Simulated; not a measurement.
{"material": "amorphous Ga₁₉Si₁₁Te₅₁Se₁₉", "family": "selector and phase-change alloys", "design": {"base": "Te", "second": "Se", "second_percent": 19, "third": "Si", "third_percent": 11, "fourth": "Ga", "fourth_percent": 19}, "nominal_atomic_percent": {"Ga": 19.0, "Se": 19.0, "Si": 11.0, "Te": 51.0}, "method": "One cell of this glass, which learned potentials quenched from the melt and DFT then relaxed. One cell's values scatter about the glass's. The melts were cooled under a load, which was chosen to bring six trial glasses near their measured densities. So fast a quench leaves more disorder than a real glass has, and the composition may really crystallise or unmix. VASP then calculated the cells in r²SCAN+rVV10 at one k-point, without spin. A learned potential proposes how the ions follow a strain or a field, and directions in which it slides are pinned. That can leave one cell's modulus a fifth too high. The moduli are Voigt's averages, an upper bound. Neighbours are counted within 0.4 Å of the sum of their covalent radii but not across four-membered rings, and their means are over the atoms. The mean bond length averages each kind of bond's median. The formation energy is from the elements' crystals and molecules, with no correction. The electrons' responses are plain r²SCAN's. The spectrum is of independent electrons on a finer mesh, with the empty bands raised by HSE06's shift. Tauc's line is fitted where α is 100,000 to 400,000 per cm. The index is at 1550 nm, from that spectrum alone. The index leaves out the defects' absorption, below the Tauc gap or under 0.25 eV in r²SCAN. A nearly gapless cell's index can be a fifth from the others'.", "check_against_measurements": {"summary": "Against measurements on chalcogenide films and glasses, this method's mean error, and its root-mean-square error in a change, were: density 3% low and 4% (32 cases, and 1 with no value); Young's modulus 14% low and 20% (32 cases); index 7% high and 11% (18 cases); dielectric constant κ 4% high and 24% (8 cases, and 2 with no value); Tauc gap 22% low and 29% (27 cases). Over amorphous materials of all sorts, they were 1% high and 2% for 50 bond lengths, and 1% high and 13% for 53 coordination numbers. Between like materials the Tauc gap did no better than predicting no change. There were too few cases to judge dielectric constant κ. No formation energy or thermal conductivity was compared.", "properties": {"density": {"bar": "met", "least_change_taken_as_resolved": "10%"}, "Young's modulus": {"bar": "missed, with an error in a change of 20%, against a bar of 13% and 44% for predicting no change", "least_change_taken_as_resolved": "22%"}, "refractive index": {"bar": "missed, with an error in a change of 11%, against a bar of 3.5% and 22% for predicting no change", "least_change_taken_as_resolved": "13%"}, "mean bond length": {"bar": "missed, with an error in a change of 2.7% among films, against a bar of 2% and 22% for predicting no change", "least_change_taken_as_resolved": "4%"}, "mean coordination number": {"bar": "missed, with an error in a change of 13% (15% among films), against a bar of 10% and 69% for predicting no change", "least_change_taken_as_resolved": "17%"}}, "failed": {"Tauc gap, between like materials": "an error in a change of 29%, against a bar of 9% and 24% for predicting no change"}}, "atoms_in_the_cell": {"Ga": 20, "Se": 19, "Si": 11, "Te": 52}, "density_g_per_cm3": 4.768, "youngs_modulus_gpa": 20.083, "mean_coordination": 2.804, "mean_bond_length_angstrom": 2.563, "formation_energy_ev_per_atom": -0.223, "refractive_index": 3.078, "tauc_gap_ev": 1.01, "bulk_modulus_gpa": 15.076, "shear_modulus_gpa": 7.857, "electronic_dielectric_constant": 9.322, "hse06_gap_between_levels_at_gamma_ev": 0.984, "failures": [], "structure_from_the_learned_potential": {"cubic_cell_side_angstrom": 15.062, "positions_angstrom": {"Ga": [[6.651, 0.13, 11.871], [12.07, 10.584, 10.042], [11.477, 3.915, 6.26], [10.154, 14.347, 14.825], [1.275, 12.869, 6.614], [7.788, 11.094, 14.183], [9.657, 13.644, 11.185], [3.023, 7.564, 10.25], [14.002, 2.415, 8.749], [1.282, 14.969, 4.052], [7.791, 12.617, 2.242], [3.664, 11.029, 11.734], [12.273, 4.56, 12.081], [9.03, 2.747, 13.574], [2.645, 2.656, 8.963], [8.573, 5.598, 7.288], [4.456, 10.42, 0.973], [12.248, 1.29, 12.139], [5.181, 13.576, 5.792], [5.052, 5.376, 9.075]], "Se": [[1.755, 0.89, 13.406], [11.503, 14.149, 12.794], [8.966, 7.175, 5.439], [8.262, 0.27, 10.177], [10.816, 5.143, 8.129], [14.303, 1.141, 4.361], [0.596, 12.583, 4.191], [14.5, 13.976, 7.695], [5.348, 8.748, 2.439], [2.471, 0.348, 9.774], [0.996, 3.763, 1.936], [13.123, 10.688, 12.194], [5.088, 1.961, 12.087], [5.516, 12.555, 7.969], [6.07, 12.215, 0.503], [2.421, 0.357, 2.01], [14.191, 0.807, 10.653], [14.129, 10.297, 8.808], [1.404, 11.783, 11.648]], "Si": [[3.39, 0.484, 11.81], [0.395, 2.169, 12.124], [2.918, 2.547, 2.347], [13.336, 14.959, 6.007], [1.949, 5.863, 1.856], [4.502, 10.554, 7.691], [9.117, 5.463, 0.059], [9.65, 5.846, 3.764], [5.831, 10.14, 4.157], [13.427, 12.478, 3.45], [14.962, 10.176, 10.94]], "Te": [[0.73, 7.873, 11.472], [1.953, 11.001, 1.469], [10.303, 8.764, 9.627], [11.308, 13.032, 9.194], [10.379, 2.882, 11.253], [7.312, 6.618, 9.253], [13.322, 7.54, 6.601], [4.699, 5.427, 4.481], [2.324, 6.786, 4.181], [4.68, 13.451, 12.479], [7.89, 6.325, 2.069], [13.785, 4.784, 9.885], [11.696, 13.291, 5.053], [10.579, 3.465, 0.484], [3.849, 2.829, 4.689], [8.231, 11.578, 11.694], [4.948, 9.517, 10.026], [2.891, 14.931, 6.212], [7.849, 0.498, 14.284], [11.964, 6.247, 2.76], [1.498, 4.27, 11.01], [0.848, 2.879, 7.116], [4.334, 9.143, 13.709], [7.36, 14.922, 5.492], [11.614, 0.416, 1.589], [5.639, 8.796, 6.288], [12.856, 10.069, 2.935], [13.602, 13.625, 1.198], [7.428, 3.478, 6.225], [7.356, 0.082, 2.77], [4.311, 5.694, 11.629], [0.028, 7.054, 0.715], [7.085, 8.607, 13.747], [14.656, 9.099, 4.811], [7.546, 4.867, 13.293], [5.217, 2.874, 8.43], [8.213, 10.914, 4.12], [4.264, 12.067, 3.928], [13.458, 5.226, 4.962], [1.008, 9.342, 14.537], [9.716, 9.925, 7.212], [4.084, 5.793, 0.455], [2.911, 6.435, 7.96], [10.513, 7.561, 14.834], [9.848, 11.885, 0.631], [4.619, 3.098, 0.573], [8.845, 12.378, 8.034], [12.114, 7.078, 12.603], [11.869, 1.512, 7.412], [13.654, 2.909, 13.789], [2.014, 10.533, 7.431], [9.667, 3.353, 4.41]]}}, "structure_relaxed_by_dft": {"cubic_cell_side_angstrom": 15.076, "positions_angstrom": {"Ga": [[6.592, 0.085, 11.944], [12.165, 10.66, 10.044], [11.551, 3.824, 6.203], [10.151, 14.256, 14.812], [1.316, 12.923, 6.57], [7.825, 11.027, 14.159], [9.533, 13.562, 11.147], [3.257, 7.68, 10.03], [14.067, 2.249, 8.739], [1.237, 0.029, 4.101], [7.846, 12.631, 2.15], [3.715, 10.952, 11.77], [12.287, 4.362, 12.165], [9.003, 2.677, 13.553], [2.709, 2.482, 9.005], [8.657, 5.58, 7.273], [4.483, 10.445, 0.895], [12.174, 1.106, 12.088], [5.208, 13.686, 5.743], [5.348, 5.203, 9.193]], "Se": [[1.666, 0.612, 13.434], [11.426, 14.003, 12.743], [8.953, 7.094, 5.375], [8.119, 0.179, 10.174], [10.995, 5.158, 8.089], [14.265, 1.245, 4.393], [0.653, 12.686, 4.137], [14.549, 14.04, 7.644], [5.373, 8.845, 2.47], [2.472, 0.181, 9.794], [0.731, 4.097, 2.376], [13.213, 10.573, 12.21], [4.953, 1.852, 12.264], [5.469, 12.765, 7.99], [6.112, 12.211, 0.429], [2.331, 0.673, 2.085], [14.158, 0.617, 10.643], [14.21, 10.601, 8.78], [1.488, 11.809, 11.65]], "Si": [[3.342, 0.308, 11.858], [0.308, 1.912, 12.184], [2.684, 2.872, 2.442], [13.347, 14.99, 5.981], [1.629, 6.221, 2.181], [4.556, 10.742, 7.682], [9.154, 5.477, 15.027], [9.66, 5.761, 3.725], [5.911, 10.256, 4.17], [13.501, 12.499, 3.411], [15.041, 10.271, 10.861]], "Te": [[0.911, 7.941, 11.146], [2.004, 11.172, 1.283], [10.638, 8.671, 9.4], [11.213, 13.041, 9.171], [10.361, 2.768, 11.213], [7.49, 6.612, 9.288], [12.708, 7.406, 6.806], [4.306, 5.941, 4.857], [1.776, 7.371, 4.473], [4.692, 13.347, 12.565], [8.003, 6.432, 1.98], [13.843, 4.624, 9.947], [11.744, 13.29, 5.01], [10.564, 3.449, 0.437], [3.963, 3.176, 4.617], [8.223, 11.425, 11.652], [5.091, 9.629, 9.947], [2.899, 15.003, 6.191], [7.841, 0.426, 14.311], [11.99, 6.177, 2.759], [1.353, 4.037, 11.157], [0.916, 2.942, 7.189], [4.275, 9.035, 13.707], [7.437, 14.915, 5.423], [11.603, 0.364, 1.546], [5.857, 8.992, 6.361], [13.022, 10.074, 2.899], [13.638, 13.642, 1.142], [7.548, 3.383, 6.367], [7.394, 0.077, 2.697], [4.286, 5.777, 11.528], [0.045, 7.155, 0.484], [7.055, 8.543, 13.737], [14.343, 9.181, 5.159], [7.503, 4.789, 13.28], [5.323, 2.672, 8.624], [8.299, 10.94, 4.034], [4.279, 12.108, 3.948], [13.454, 5.295, 5.04], [1.04, 9.54, 14.397], [10.133, 9.889, 6.973], [4.126, 6.048, 1.496], [3.277, 6.156, 7.77], [10.636, 7.509, 14.732], [9.907, 11.793, 0.584], [4.086, 3.512, 0.456], [8.918, 12.152, 7.874], [12.209, 6.907, 12.522], [11.875, 1.478, 7.434], [13.58, 2.626, 13.843], [2.072, 10.602, 7.441], [9.661, 3.267, 4.432]]}}, "run_times": ["melt and quench on a learned NEP in LAMMPS, and an anneal on PET-MAD-S 1.6, 6 runs (98 to 102 atoms): 659 to 823 s each on 4 vCPUs (AMD EPYC, Intel Xeon).", "r²SCAN+rVV10 relaxation in VASP, 6 runs (98 to 102 atoms): 551 to 2,084 s each on 16 vCPUs (AMD EPYC, Intel Xeon).", "r²SCAN response to a field in VASP, with no result, 3 runs: 77 to 629 s each on 16 vCPUs (AMD EPYC, Intel Xeon).", "r²SCAN+rVV10 elastic constants in VASP, 6 runs (98 to 102 atoms): 694 to 1,515 s each on 16 vCPUs (AMD EPYC, Intel Xeon).", "HSE06 levels in VASP, 4 runs (98 to 102 atoms): 126 to 360 s each on 16 vCPUs (AMD EPYC, Intel Xeon).", "r²SCAN optical spectrum in VASP, 4 runs (98 to 102 atoms): 548 to 1,091 s each on 16 vCPUs (AMD EPYC, Intel Xeon).", "r²SCAN response to a field in VASP (102 atoms): 2,281 s on 16 vCPUs (AMD EPYC).", "r²SCAN+rVV10 force constants in VASP (102 atoms): 564 s on 16 vCPUs (Intel Xeon)."]}